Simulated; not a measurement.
{"formula": "Sr2MgMoO6", "space_group": "P2_1/c", "property": "lattice thermal conductivity", "of": {"temperature_K": 600}, "method": {"name": "the phonons' Boltzmann equation with three-phonon, four-phonon and isotope scattering, and wave-like tunnelling between branches, on forces from r²SCAN", "program": "The DFT code, phono3py 4.13 and FourPhonon 1.3, with our own scripts for the force constants", "known_error": "In our test of r²SCAN near 300 K on 7 crystals with such strongly damped phonons, it was typically a factor of 1.4 from the measured value, and mostly too low."}, "notes": ["The conductivity is a mean over directions, for the perfect lattice as it is at 0 K, whether or not that survives to this temperature.", "The force constants were fitted to the forces in 70 randomly displaced supercells, with Born charges found by perturbation theory with r²SCAN.", "The strongest bonds set the cubic forces' share, which says little of a loosely held atom.", "The carriers' medians are weighted by the heat that each mode carries, and that of the free path needn't be the product of the other two. These medians follow whichever modes still carry the heat, so more scattering can raise them.", "Branches are counted from the lowest at each wavevector.", "The phonons' mesh has 405 wavevectors, and a listed mode's share of the heat is that of all its equivalent wavevectors together. The modes nearest Γ also stand for the longer waves that the mesh misses, so their shares, and those of the lowest frequencies, depend on the mesh. The four-phonon rates are sampled at random, so the lifetime and share of a mode that is scattered mostly that way can be far off.", "Tunnelling between branches is in the conductivity, and is left out of the shares of the heat and of the medians.", "An element's sites are numbered in the order in which the structure lists them.", "Wavevectors q are in the reciprocal axes of the conventional cell.", "The remaining notes are on the crystal's structure and ground state.", "The gap in r²SCAN is typically 20 to 30% too narrow, by our tests."], "caution": "Some of these results are doubtful; see the notes after them.", "structure": {"cell": {"a": 5.603, "b": 5.577, "c": 9.662, "beta": 125.38}, "sites": [["Sr", "4e", 0.2519, 0.0085, 0.7498], ["Mg", "2a", 0, 0, 0], ["Mo", "2d", 0.5, 0, 0.5], ["O", "4e", 0.2129, 0.003, 0.2593], ["O", "4e", 0.2712, 0.7288, 0.0239], ["O", "4e", 0.2966, 0.2457, 0.0241]], "relaxed_in": "r²SCAN", "starting_structure": "a calculated one from the Alexandria database"}, "values": {"conductivity_W_per_m_K": 1.7, "conductivity_by_axis_W_per_m_K": {"a": 1.8, "b": 1.8, "c": 1.6}, "principal_conductivities_W_per_m_K": [1.6, 1.8, 1.8], "isotopically_pure_conductivity_W_per_m_K": 1.7, "conductivity_in_100_nm_grains_W_per_m_K": 1.6, "conductivity_by_axis_within_one_100_nm_grain_W_per_m_K": {"a": 1.7, "b": 1.7, "c": 1.6}, "frequency_below_which_heat_is_carried_in_100_nm_grains_cm-1": {"50%": 109, "90%": 392}, "percent_of_heat_by_the_lowest_three_branches_in_100_nm_grains": 42, "lattice_thermal_diffusivity_mm2_per_s": 0.54, "isochoric_heat_capacity_MJ_per_m3_K": 3.14, "heat_carriers": {"median_free_path_nm": 1.1, "median_speed_km_per_s": 2.5, "median_lifetime_ps": 0.71, "percent_of_heat_capacity_that_carries_half_the_heat": 3.7}, "frequency_below_which_heat_is_carried_cm-1": {"50%": 98, "90%": 386}, "percent_of_heat_by_frequency_cm-1": {"0 to 50": 22, "50 to 100": 29, "100 to 150": 9, "150 to 200": 10, "200 to 250": 6, "250 to 300": 3, "300 to 350": 5, "350 to 400": 8, "400 to 450": 3, "450 to 500": 1, "over 500": 5}, "percent_of_heat_by_branch": {"1": 14, "2": 24, "3": 7, "4": 3, "5": 1, "6": 1, "7 to 60": 49}, "modes_that_carry_the_most_heat": [{"branch": 2, "at": "q = (0, 1/9, 0)", "equivalent_wavevectors": 2, "frequency_cm-1": 27, "speed_km_per_s": 4.0, "lifetime_ps": 12, "percent_of_heat": 2.7}, {"branch": 2, "at": "q = (1/9, 1/9, 0)", "equivalent_wavevectors": 4, "frequency_cm-1": 40, "speed_km_per_s": 3.5, "lifetime_ps": 6.9, "percent_of_heat": 2.4}, {"branch": 2, "at": "q = (1/9, 0, 0)", "equivalent_wavevectors": 2, "frequency_cm-1": 31, "speed_km_per_s": 3.6, "lifetime_ps": 10, "percent_of_heat": 2.3}, {"branch": 2, "at": "q = (1/9, 1/9, −1/5)", "equivalent_wavevectors": 4, "frequency_cm-1": 41, "speed_km_per_s": 3.7, "lifetime_ps": 5.8, "percent_of_heat": 2.2}, {"branch": 3, "at": "q = (0, 1/9, 0)", "equivalent_wavevectors": 2, "frequency_cm-1": 43, "speed_km_per_s": 6.1, "lifetime_ps": 3.1, "percent_of_heat": 1.7}, {"branch": 2, "at": "q = (0, 0, 1/5)", "equivalent_wavevectors": 2, "frequency_cm-1": 32, "speed_km_per_s": 3.6, "lifetime_ps": 7.2, "percent_of_heat": 1.6}, {"branch": 2, "at": "q = (0, 1/9, 1/5)", "equivalent_wavevectors": 4, "frequency_cm-1": 41, "speed_km_per_s": 3.5, "lifetime_ps": 4.2, "percent_of_heat": 1.5}, {"branch": 3, "at": "q = (1/9, 0, −1/5)", "equivalent_wavevectors": 2, "frequency_cm-1": 54, "speed_km_per_s": 6.7, "lifetime_ps": 1.7, "percent_of_heat": 1.3}], "heat_capacity_weighted_anharmonic_linewidth_percent_of_frequency": 7.2, "cubic_forces_at_classical_thermal_displacements_percent_of_harmonic": 20, "four_phonon_percent_of_heat_carrying_phonons_scattering": 23, "tunnelling_percent_of_conductivity": 45}, "ground_state": {"method": "r²SCAN", "program": "dft", "energy_above_hull_meV_per_atom": 0, "magnetic_order": "none"}, "notes_on_the_results": {"notes": ["The direction of the lowest principal value lies 1° from the normal to a and b.", "The conductivity would be 21% higher without four-phonon scattering, and 1% lower in the relaxation-time approximation.", "Our own correction for the longest sound waves, which phono3py's mesh samples poorly, gives 6% of the conductivity.", "The grains' walls are taken to scatter every phonon. The conductivity in grains includes 0.76 W/(m K) of tunnelling, which was calculated again with the walls' scattering added to the modes' widths. The values by axis within one grain include tunnelling.", "Tunnelling isn't calculated again for the mean values without four-phonon scattering and with one isotope of each element, but is held at 0.76 W/(m K).", "By the fitted force constants, the lowest optical mode at Γ is 52 cm⁻¹, with 56% of its kinetic energy on O (28% on O2 and 27% on O3) and 44% on Sr; and the lowest mode of the waves that double the cell, at q = (0, 0, 1/2), is 43 cm⁻¹, with 53% of its kinetic energy on O (27% on O3 and 26% on O2) and 42% on Sr. A mode can be low because its atoms are heavy, so these shares needn't show which atom is held most loosely.", "At 600 K its phonons are strongly damped. Heat then also shifts their frequencies, which is left out, and can change the value by a third or more.", "A separate calculation of its harmonic spectrum, by frozen waves, found no imaginary mode at its own wavevectors."]}, "run_times": {"this_property": ["Drawing of randomly displaced supercells: 2 s on 4 vCPUs (AMD EPYC).", "r²SCAN single point, 74 runs: from 5 s (80 atoms, 4 k-points) to 45 s (100 atoms, 2×2×2 k-mesh) on 16 vCPUs, summing to 18 min.", "r²SCAN DFPT permittivity and Born charges with their ground state (20 atoms, 75 k-points, further k-points of its own for the field's response): 17 s on 16 vCPUs (AMD EPYC).", "phono3py and FourPhonon, phonon Boltzmann transport with three-phonon scattering and randomly sampled four-phonon processes, after a fit of force constants to given forces (20 atoms, 405 three-phonon q-points): 8.5 min on 16 vCPUs (AMD EPYC).", "Together these used 7.1 vCPU-hours."]}}